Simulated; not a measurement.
{"formula": "BaSrCuS3", "space_group": "Cmcm", "property": "phonon spectrum", "method": {"name": "harmonic phonons by finite displacements in r²SCAN+rVV10", "program": "Our DFT code for the forces and phonopy 4.13 for the interpolation, with our own scripts for the force constants and sums", "known_error": "In our tests of r²SCAN, 11 of 136 crystals with a measured structure had an imaginary mode, and in 7 crystals whose lowest mode was at 20i to 73i cm⁻¹, VASP's lay within 9 cm⁻¹ of it."}, "notes": ["The force constants are from frozen waves at 6 distinct wavevectors, on a superlattice that is at least 8 Å across.", "The electrons are smeared by 0.15 eV, which weakens any anomaly that comes from the Fermi surface.", "The zone's boundary is listed only where a wave doubles the cell.", "The k-points can move a metal's low modes far: in our tests a denser mesh raised one by half in one metal, and made a large imaginary one real in another.", "The spectrum is that of this magnetic state, and weak moments that the real metal lacks could hide an instability.", "The dispersion's lines are in the reciprocal axes of the conventional cell, and run from Γ up to the wave that doubles the primitive cell. A point with * is interpolated, which is least sure for the lowest branches, and can make a real mode imaginary. On a superlattice under 10 Å across, a low mode with * can be off by half or more, as one was in our test of HfVGe.", "A negative frequency is an imaginary one.", "Wavevectors q are in the reciprocal axes of the conventional cell. After ≡ comes the shortest equivalent one."], "caution": "Some of these results are doubtful; see the notes after them.", "values": {"has_imaginary_modes": true, "most_imaginary_frequency_cm-1": -39, "most_imaginary_at": "q = (1, 0, 0) ≡ (0, 1, 0)", "highest_frequency_cm-1": 279, "optical_frequencies_at_gamma_cm-1": [44, 50, 59, 63, 83, 97, 100, 101, 101, 103, 104, 114, 116, 121, 135, 194, 194, 196, 203, 205, 206, 208, 215, 220, 223, 226, 227, 229, 237, 248, 259, 263, 274], "frequencies_at_zone_boundary_cm-1": {"q = (1, 0, 0) ≡ (0, 1, 0)": [-39, 38, 54, 60, 64, 65, 76, 81, 82, 84, 85, 88, 100, 106, 108, 110, 126, 138, 192, 195, 197, 201, 203, 207, 208, 212, 219, 224, 225, 225, 231, 242, 251, 253, 264, 279], "q = (1, 0, 1/2) ≡ (0, 1, 1/2)": [13, 13, 62, 62, 66, 66, 73, 73, 85, 85, 89, 89, 99, 99, 109, 109, 130, 130, 196, 196, 198, 198, 204, 204, 209, 209, 222, 222, 223, 223, 240, 240, 247, 247, 273, 273], "q = (0, 0, 1/2)": [17, 17, 36, 36, 49, 49, 83, 83, 96, 96, 101, 101, 103, 103, 114, 114, 126, 126, 195, 195, 197, 197, 207, 207, 211, 211, 221, 221, 226, 226, 232, 232, 254, 254, 269, 269], "q = (1/2, 1/2, 0)": [49, 52, 72, 72, 81, 86, 92, 96, 96, 97, 106, 106, 108, 116, 126, 128, 130, 146, 177, 192, 193, 198, 200, 214, 215, 218, 218, 223, 235, 239, 240, 242, 251, 259, 265, 272], "q = (1/2, 1/2, 1/2)": [52, 52, 75, 75, 85, 85, 91, 91, 96, 96, 108, 108, 114, 114, 126, 126, 136, 136, 182, 182, 193, 193, 209, 209, 218, 218, 221, 221, 234, 234, 243, 243, 255, 255, 269, 269]}, "dispersion_cm-1": {"(ζ, 0, 0)": {"ζ = 0": [0, 0, 0, 44, 50, 59, 63, 83, 97, 100, 101, 101, 103, 104, 114, 116, 121, 135, 194, 195, 196, 203, 205, 206, 208, 215, 220, 223, 226, 227, 229, 237, 248, 259, 263, 274], "ζ = 1/2*": [48, 53, 72, 72, 79, 88, 92, 93, 95, 102, 105, 106, 106, 116, 126, 128, 131, 145, 178, 190, 195, 198, 199, 214, 215, 218, 218, 223, 235, 239, 239, 242, 251, 259, 265, 272], "ζ = 1": [-39, 38, 54, 60, 64, 65, 76, 81, 82, 84, 85, 88, 100, 106, 108, 110, 126, 138, 192, 195, 197, 201, 203, 207, 208, 212, 219, 224, 225, 225, 231, 242, 251, 253, 264, 279]}, "(0, ζ, 0)": {"ζ = 0": [0, 0, 0, 44, 50, 59, 63, 83, 97, 100, 101, 101, 103, 104, 114, 116, 121, 135, 194, 195, 196, 203, 205, 206, 208, 215, 220, 223, 226, 227, 229, 237, 248, 259, 263, 274], "ζ = 1/2*": [-24, 32, 34, 35, 59, 66, 66, 84, 89, 94, 97, 97, 105, 105, 106, 112, 124, 137, 192, 195, 196, 204, 206, 206, 208, 213, 219, 219, 224, 230, 232, 240, 245, 259, 264, 276], "ζ = 1": [-39, 38, 54, 60, 64, 65, 76, 81, 82, 84, 85, 88, 100, 106, 108, 110, 126, 138, 192, 195, 197, 201, 203, 207, 208, 212, 219, 224, 225, 225, 231, 242, 251, 253, 264, 279]}, "(0, 0, ζ)": {"ζ = 0": [0, 0, 0, 44, 50, 59, 63, 83, 97, 100, 101, 101, 103, 104, 114, 116, 121, 135, 194, 195, 196, 203, 205, 206, 208, 215, 220, 223, 226, 227, 229, 237, 248, 259, 263, 274], "ζ = 1/4*": [5, 18, 23, 45, 47, 51, 70, 88, 95, 99, 101, 101, 101, 105, 114, 115, 122, 132, 195, 195, 196, 201, 206, 206, 207, 214, 220, 223, 225, 226, 230, 235, 250, 258, 265, 272], "ζ = 1/2": [17, 17, 36, 36, 49, 49, 83, 83, 96, 96, 101, 101, 103, 103, 114, 114, 126, 126, 195, 195, 197, 197, 207, 207, 211, 211, 221, 221, 226, 226, 232, 232, 254, 254, 269, 269]}}, "density_of_states": {"bin_width_cm-1": 20, "percent_of_modes": [0, 2, 6, 8, 12, 14, 7, 1, 0, 9, 15, 12, 8, 6], "percent_imaginary": 0.4}, "mean_frequency_cm-1": null, "zero_point_energy_meV_per_atom": null, "vibrational_entropy_J_per_K_mol_atoms": null, "isochoric_heat_capacity_J_per_K_mol_atoms": null}, "structure": {"cell": {"a": 4.152, "b": 12.881, "c": 11.277}, "sites": [["Ba", "4c", 0, 0.2571, 0.25], ["Sr", "4a", 0, 0, 0], ["Cu", "4c", 0, 0.5376, 0.25], ["S", "4c", 0, 0.9495, 0.25], ["S", "8f", 0, 0.3551, 0.5846]], "relaxed_in": "r²SCAN+rVV10", "starting_structure": "a calculated one from the Alexandria database"}, "ground_state": {"method": "r²SCAN+rVV10", "program": "our DFT code", "energy_above_hull_meV_per_atom": 108, "magnetic_order": "antiferromagnetic"}, "notes_on_the_results": {"notes": ["The imaginary modes weren't calculated again with more k-points, although too few can make one where the bands are steep.", "There are imaginary modes at 1 of the 6 wavevectors that were calculated. The lowest calculated mode is 39i cm⁻¹ at the zone-boundary point q = (1, 0, 0) ≡ (0, 1, 0). It has 59% of its kinetic energy on Ba, 22% on Sr and 17% on S. Ba moves furthest. So in r²SCAN the crystal would distort at 0 K, but that functional can invent such a mode in a magnetic metal. In our test it gave a stable ferromagnet (hcp Co) a mode of about 250i cm⁻¹ in two codes, where PBEsol has a real one at 266 cm⁻¹.", "The sums over the modes don't count as values, since they need every mode to be real. With every imaginary mode, which is 0.4% of all, taken as a real one of the same size, the sums over the zone give a mean frequency of 157 cm⁻¹, a zero-point energy of 29.3 meV per atom, and at 298 K an entropy of 36.0 and a heat capacity of 23.6 J/(K·mol of atoms). The lowest gap in the spectrum runs from 146 to 177 cm⁻¹.", "The forces are those of its calculated antiferromagnetic order at 0 K.", "The remaining notes are on the crystal's structure and ground state.", "DFT often gives a metal weak moments that the real one lacks, so this one's may not be real."]}, "run_times": {"this_property": ["Our DFT code, r²SCAN+rVV10 single point, 56 runs (spin-polarised): from 20 s (12 atoms, 192 k-points) to 4.0 min (24 atoms, 96 k-points) on 16 vCPUs, summing to 2.0 h.", "phonopy, phonon spectrum and thermal properties from given force constants (12 atoms): 1 s on 4 vCPUs (AMD EPYC).", "phonopy, phonon density of states from given force constants (12 atoms): 2 s on 4 vCPUs (AMD EPYC).", "phonopy, phonon dispersion from given force constants (12 atoms): 1 s on 4 vCPUs (AMD EPYC).", "Together these used 32 vCPU-hours."]}}